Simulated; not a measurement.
{"formula": "Ni2PdGe2", "space_group": "Pm", "property": "plasma frequency and Fermi velocity", "method": {"name": "r²SCAN", "program": "The DFT code and BoltzTraP2 26.3.1", "known_error": "In our tests on 28 metals, its plasma frequencies missed the measured ones by 13% in the median and were mostly too high, most of all in the magnets Fe and FeSn, at 1.7 and 2.6 times the measured."}, "notes": ["BoltzTraP2 interpolated the bands from 416 irreducible k-points. The sums over the Fermi surface are at 300 K, without spin–orbit coupling. The plasma frequency is Drude's, unscreened. All electrons are taken to have one mean free path λ, which isn't calculated. Correlations that make electrons heavier are left out."], "values": {"plasma_frequency_eV": 4.29, "rms_fermi_velocity_1e5_m_per_s": 4.7, "resistivity_times_mean_free_path_1e-16_ohm_m2": 13.5, "lowest_plasma_frequency_eV": 3.39, "highest_plasma_frequency_eV": 5.07, "resistivity_times_mean_free_path_along_best_axis_1e-16_ohm_m2": 10.6, "resistivity_times_mean_free_path_along_worst_axis_1e-16_ohm_m2": 18.9}, "structure": {"cell": {"a": 5.294, "b": 3.671, "c": 6.914, "beta": 95.2}, "sites": [["Ni", "1a", 0, 0, 0], ["Ni", "1a", 0.3352, 0, 0.6652], ["Ni", "1b", 0.0442, 0.5, 0.5023], ["Ni", "1b", 0.5279, 0.5, 0.4096], ["Pd", "1a", 0.5006, 0, 0.0631], ["Pd", "1b", 0.7134, 0.5, 0.799], ["Ge", "1a", 0.2182, 0, 0.3229], ["Ge", "1a", 0.7673, 0, 0.5658], ["Ge", "1b", 0.226, 0.5, 0.8557], ["Ge", "1b", 0.8246, 0.5, 0.1764]], "relaxed_in": "r²SCAN", "starting_structure": "a calculated one from the Alexandria database"}, "ground_state": {"method": "r²SCAN", "program": "dft", "energy_above_hull_meV_per_atom": 92, "magnetic_order": "none"}, "notes_on_the_results": {"notes": ["The plasma frequency is 5.07 eV along b, 4.24 at 16° from [10−1] and 3.39 along [101], with a root mean square of 4.29. On their own k-mesh, these sums have 0.43 states per eV and atom at the Fermi level.", "The resistivity times λ is 10.6 × 10⁻¹⁶ Ω m² along b, 13.3 at 12° from [10−1] and 18.9 at 3° from [101], with a harmonic mean of 13.5."]}, "run_times": {"this_property": ["r²SCAN single point with band energies, 3 runs (10 atoms, 336 k-points): from 17 s (bands at 155 k-points) to 48 s (bands at 416 k-points) on 16 vCPUs, summing to 88 s.", "BoltzTraP2, band interpolation and Boltzmann transport, 2 runs (10 atoms, 5 bands): 4 s (155 irreducible k-points) and 6 s (416 irreducible k-points) on 4 vCPUs (AMD EPYC).", "Together these used 24 vCPU-minutes."]}}